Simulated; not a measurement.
{"formula": "Y4C2O", "space_group": "Imma", "property": "plasma frequency and Fermi velocity", "method": {"name": "r²SCAN", "program": "The DFT code and BoltzTraP2 26.3.1", "known_error": "In our tests on 28 metals, its plasma frequencies missed the measured ones by 13% in the median and were mostly too high, most of all in the magnets Fe and FeSn, at 1.7 and 2.6 times the measured."}, "notes": ["BoltzTraP2 interpolated the bands from 140 irreducible k-points. The sums over the Fermi surface are at 300 K, without spin–orbit coupling. The plasma frequency is Drude's, unscreened. All electrons are taken to have one mean free path λ, which isn't calculated. Correlations that make electrons heavier are left out.", "These are the figures of the magnetic order that is given, and can change much with that order."], "values": {"plasma_frequency_eV": 1.79, "rms_fermi_velocity_1e5_m_per_s": 3.13, "resistivity_times_mean_free_path_1e-16_ohm_m2": 50.9, "lowest_plasma_frequency_eV": 1.48, "highest_plasma_frequency_eV": 2.14, "resistivity_times_mean_free_path_along_best_axis_1e-16_ohm_m2": 34.6, "resistivity_times_mean_free_path_along_worst_axis_1e-16_ohm_m2": 76.9, "spin_polarisation_of_current_percent": -11}, "structure": {"cell": {"a": 7.108, "b": 7.21, "c": 10.003}, "sites": [["Y", "8h", 0, 0.0176, 0.2497], ["Y", "8i", 0.2429, 0.25, 0.0053], ["C", "4a", 0, 0, 0], ["C", "4c", 0.25, 0.25, 0.25], ["O", "4b", 0, 0, 0.5]], "relaxed_in": "r²SCAN", "starting_structure": "a calculated one from the Alexandria database"}, "ground_state": {"method": "r²SCAN", "program": "dft", "energy_above_hull_meV_per_atom": null, "magnetic_order": "ferrimagnetic", "kind_of_order_is_decided_in_this_method": false}, "notes_on_the_results": {"notes": ["The plasma frequency is 2.14 eV along a, 1.70 along b and 1.48 along c, with a root mean square of 1.79.", "The resistivity times λ is 34.6 × 10⁻¹⁶ Ω m² along a, 58.8 along b and 76.9 along c, with a harmonic mean of 50.9.", "The mean plasma frequency is 1.19 eV for the majority spin and 1.34 eV for the minority spin, which add in squares. In these sums the two spins have 0.06 and 0.17 states per eV and atom, with root-mean-square velocities of 4.03 and 2.73 × 10⁵ m/s. With one relaxation time, the current's spin polarisation is 11%, in favour of the minority spin.", "The remaining notes are on the crystal's structure and ground state.", "The magnetic order is undecided, since the lowest states are too close to rank with confidence. The spin density's absolute value adds up to 0.44 μB per formula unit, and the moments within atomic spheres, without their signs, to 0.03. Before it's relaxed, this state lies 1.6 meV per atom below the one without spin, and 1.5 on a finer k-mesh. DFT often gives a metal weak moments that the real one lacks, so this one's may not be real.", "The lowest antiferromagnetic state lies 0.4 meV per atom above this one, with the full k-points and before either is relaxed.", "The energy above the hull has no value, since the competing phases weren't searched for spins that no one atom holds, which could lower them too. The crystal's state without spin lies at least 40 meV per atom above the hull, by our list of measured and predicted phases in the same method, and perhaps much more."]}, "run_times": {"this_property": ["r²SCAN single point with band energies, 2 runs (14 atoms, 384 k-points, spin-polarised): 2.2 min (bands at 58 k-points) and 3.3 min (bands at 140 k-points) on 4 vCPUs (Intel Xeon).", "r²SCAN single point with band energies (14 atoms, 384 k-points, bands at 320 k-points, spin-polarised): 2.1 min on 16 vCPUs (Intel Xeon).", "BoltzTraP2, band interpolation and Boltzmann transport, 2 runs (14 atoms, 10 bands): 4 s (58 irreducible k-points) and 4 s (140 irreducible k-points) on 4 vCPUs (AMD EPYC).", "Together these used 56 vCPU-minutes."]}}